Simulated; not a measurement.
{"molecule": "SI", "what": "The cross section and rate for the ionisation of sulfur monoiodide by electrons, with its polarisability, in the gas", "formula": "IS", "about": "Each species is calculated as one molecule in vacuum, in its lowest form found. Molecules are chosen to fill series, and some have never been made.", "series": ["The ions of MI, in the gas", "The ions of SX, in the gas", "The ions of SOₙI, in the gas"], "method": {"structure": "The lowest form found of the neutral, a doublet, from starts that the learned potential OrbMol-v2 proposed. It was relaxed in ωB97X-D3(BJ), in PySCF.", "cross_section": "The binary-encounter-Bethe (BEB) model of Kim and Rudd (Phys. Rev. A 50, 3954), a formula with no fitted constant, on the binding and kinetic energies of Hartree–Fock orbitals from PySCF 2.15.1. Those are in def2-TZVP. The level with the largest share (90%) of the orbital that ωB97X-D3(BJ)'s ion lacks is moved to ωB97M-V's vertical ionisation energy, as is any that lies above that, and the others keep Hartree–Fock's energies, which are often too deep. The rates depend strongly on those levels, so they're rougher than the peak. It's the total over all the ions that a collision gives, but leaves out excitation followed by autoionisation. Orbitals of like energies are listed together. Atoms beyond Ne have that basis uncontracted, and SBKJC core potentials, after Huo and Kim (Chem. Phys. Lett. 319, 576). Ionisation from those cores is left out.", "on_G₀W₀'s_levels": "The same sum, on ωB97X-D3(BJ)'s orbitals in that basis, with their binding energies from PySCF's G₀W₀ (density-fitted, by analytic continuation), and with no level moved. Each estimates a band of the photoelectron spectrum, without spin–orbit coupling, though beyond about 20 eV a real band often breaks up into satellites. Levels that DFT puts deeper than 40 eV only keep DFT's energies, and are marked so. A level's make-up is Löwdin's, in the free atoms' orbitals. Each spin has levels of its own, which only roughly stand for the ion's multiplets.", "dipole_and_polarisability": "ωB97M-V without its VV10 term, in PySCF, with all electrons in x2c-TZVPPall and diffuse functions. The polarisability is the electronic part alone, from the dipole in small static fields."}, "checks_against_measurements": ["On 13 measured peak cross sections of main-group molecules (etchants, CO2 and halides of Si, Ga, Ge and Sn), BEB on Hartree–Fock's levels is off by a mean of 1.54 Å² (20.6%), and it misses the limits that were set beforehand (20% in values, 50% in their differences, and 85% of those with the right sign). Its mean signed error is -9.8%, and its largest is 3.71 Å². Its differences between related molecules are 38% off, and 10 of the 11 that are clearly not zero have the right sign. On those 13, BEB on G₀W₀'s levels is off by 22.7%, and misses the limits too. On 7 more (alcohols, oxides of nitrogen and C2H2), which are too few to judge, the two are off by 12.5% and 20.6%, or 16.1% and 19.5% with a rough value for SiMe4.", "The rates, and the cross sections away from the peak, aren't checked.", "On 240 measured photoelectron bands up to 20 eV, of 50 small closed-shell molecules with no metal (matched in order), G₀W₀ is off by a mean of 0.24 eV (1.6%) and at most 1.0 eV, which passes the limit of 3% that was set beforehand. On 58 measured first bands of closed shells, many with heavy atoms, G₀W₀ is off by a mean of 0.15 eV (1.3%) and at most 0.5 eV, which passes the limit of 3% that was set beforehand. Radicals' aren't checked.", "On 16 measured polarisabilities (of hydrides, halides, three metallocenes and OsO4), ωB97M-V is off by a mean of 0.31 Å³ (3.6%), which passes the limit of 6% that was set beforehand, as do its trends. It had no case like this one, so this counts as unchecked."], "vertical_ionisation_energy_eV": {"ωB97M-V": 9.12, "PBE0-D3(BJ)": 9.01, "r²SCAN-D4": 8.9, "B2GP-PLYP-D3(BJ)": 8.95, "CCSD(T)": 9.0}, "Hartree–Fock_orbitals_[binding_eV,kinetic_eV,electrons]": [[9.3, 17.6, 1, "moved to the ionisation energy"], [9.5, 17.3, 1], [10.4, 16.2, 1], [11.0, 12.6, 1], [12.4, 14.5, 1], [12.7, 15.1, 1], [13.1, 16.8, 1], [13.5, 17.2, 1], [14.0, 17.1, 1], [21.6, 13.1, 1], [23.2, 12.9, 1], [26.8, 9.9, 1], [28.2, 10.3, 1]], "BEB_cross_section_Å²": {"10 eV": 0.146, "12 eV": 0.805, "15 eV": 2.31, "20 eV": 4.56, "30 eV": 7.07, "50 eV": 8.59, "70 eV": 8.52, "100 eV": 7.84, "200 eV": 5.73, "500 eV": 3.15, "1000 eV": 1.86}, "its_peak": {"eV": 57, "Å²": 8.65}, "BEB_rate_coefficient_for_Maxwellian_electrons_m³_per_s": {"kT = 2 eV": {"value": 4.1e-16, "with_the_methods'_highest_and_lowest_ionisation_energies": [4.1e-16, 4.3e-16]}, "kT = 3 eV": {"value": 2.9e-15, "with_the_methods'_highest_and_lowest_ionisation_energies": [2.9e-15, 3.1e-15]}, "kT = 5 eV": {"value": 1.7e-14, "with_the_methods'_highest_and_lowest_ionisation_energies": [1.7e-14, 1.7e-14]}, "kT = 10 eV": {"value": 7.5e-14, "with_the_methods'_highest_and_lowest_ionisation_energies": [7.5e-14, 7.6e-14]}}, "on_G₀W₀'s_levels": {"G₀W₀_levels_[binding_eV,kinetic_eV,electrons,make-up]": [[9.0, 18.2, 1, "60% S 3p, 40% I 5p"], [9.3, 18.3, 1, "56% S 3p, 44% I 5p"], [10.0, 17.9, 1, "57% I 5p, 43% S 3p"], [11.1, 13.1, 1, "80% I 5p"], [11.8, 14.2, 2, "57% I 5p, 42% S 3p"], [12.5, 15.4, 1, "57% S 3p, 42% I 5p"], [12.8, 16.9, 1, "45% S 3p, 42% I 5p"], [13.2, 17.2, 1, "46% S 3p, 42% I 5p"], [19.6, 13.3, 1, "53% S 3s, 36% I 5s"], [20.4, 13.3, 1, "46% S 3s, 45% I 5s"], [23.9, 10.0, 2, "50% I 5s, 39% S 3s"]], "BEB_cross_section_Å²": {"10 eV": 0.192, "12 eV": 0.923, "15 eV": 2.68, "20 eV": 5.04, "30 eV": 7.8, "50 eV": 9.34, "70 eV": 9.22, "100 eV": 8.43, "200 eV": 6.12, "500 eV": 3.35, "1000 eV": 1.97}, "its_peak": {"eV": 56, "Å²": 9.38}, "BEB_rate_coefficient_for_Maxwellian_electrons_m³_per_s": {"kT = 2 eV": 4.8e-16, "kT = 3 eV": 3.4e-15, "kT = 5 eV": 1.9e-14, "kT = 10 eV": 8.3e-14}, "agreement": "Its first level, at 9.01 eV, is 1% below ωB97M-V's vertical ionisation energy without its spin–orbit shift. Its peak is 9% above that on Hartree–Fock's levels, and its rate at kT = 3 eV is 15% above theirs."}, "in_ωB97M-V": {"dipole_moment_D": 0.99, "mean_polarisability_Å³": 8.45}, "atoms_in_ωB97X-D3(BJ)_Å": "S 0.000 0.000 0.000; I -0.692 -0.470 2.129", "run_times": ["ωB97X-D3(BJ) relaxations of a neutral species, with its vibrations, and its single points in four functionals and with spin–orbit coupling, and its ions at that structure, its Hartree–Fock orbitals and its dipole in small fields, in PySCF (2 atoms): 154 s on 4 vCPUs (AMD EPYC).", "ωB97X-D3(BJ) single points of a neutral and its cation, with the neutral's Hartree–Fock orbitals and G0W0 levels, in PySCF (2 atoms): 24 s on 4 vCPUs (AMD EPYC)."]}